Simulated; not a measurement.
{"formula": "In3AsSe3", "space_group": "Pmn2_1", "property": "spin–orbit splittings at the band edges", "method": {"name": "r²SCAN with spin–orbit coupling", "program": "dft", "known_error": "In our tests on 11 semiconductors with no atom heavier than tellurium, r²SCAN's split-off energies were typically 5% under the measured ones (in Carrier and Wei, arXiv:cond-mat/0403409), while its gaps are usually too narrow, and its spin splittings have had only one test against measurement (Sakano et al., arXiv:1205.3005)."}, "notes": ["The bands, and so the gap, were made self-consistent with spin–orbit coupling, with no atom moved.", "Coordinates of k are in the reciprocal axes of the conventional cell."], "caution": "Some of these results are doubtful; see the notes after them.", "values": {"r²SCAN_gap_without_the_coupling_eV": 0.55, "r²SCAN_gap_with_the_coupling_eV": 0.55, "valence_top_at": "near k = (0, 0.33, 0)", "conduction_bottom_at": "Γ", "valence_spin_splitting_meV": 1, "valence_spin_splitting_coefficient_α_eV_Å": "under 0.05", "conduction_spin_splitting_meV": 0, "conduction_spin_splitting_coefficient_α_eV_Å": 0.05}, "structure": {"cell": {"a": 4.159, "b": 16.59, "c": 5.913}, "sites": [["In", "2a", 0, 0.0657, 0], ["In", "2a", 0, 0.3004, 0.0016], ["In", "2a", 0, 0.566, 0.0095], ["As", "2a", 0, 0.433, 0.2455], ["Se", "2a", 0, 0.1826, 0.2727], ["Se", "2a", 0, 0.7041, 0.2231], ["Se", "2a", 0, 0.9282, 0.2207]], "relaxed_in": "r²SCAN+rVV10", "starting_structure": "a calculated one from the Alexandria database"}, "ground_state": {"method": "r²SCAN+rVV10", "program": "dft", "energy_above_hull_meV_per_atom": 18, "magnetic_order": "none"}, "notes_on_the_results": {"notes": ["r²SCAN's gap with the coupling, 0.55 eV, is well under HSE06's with spin–orbit coupling, 1.01, which can make the spin splittings many times too large.", "Without the coupling, neither edge is a threefold level that lies clear of the other bands, so no split-off energy is given.", "Spins at the valence edge: the band's two branches lie within 1 meV of each other. Near the zone-boundary point k = (0, 0.5, 0) they have no splitting that is linear in k, or one with a coefficient under 0.05 eV Å. The fit gives about 0.005, which is too small to be resolved here.", "Spins at the conduction edge: the band's two branches lie within 1 meV of each other. Near Γ they part by 2αk, with a linear coefficient α of 0.05 eV Å across [0 0 1] and next to nothing along it. The spins turn the opposite way to k as k goes round the point, in Dresselhaus's pattern. Their component along any one axis makes up at most 56% of their squared length, with each direction of k weighted by its splitting squared. Rashba's pattern makes up 0% of the spins' squared length, with the same weights.", "The remaining notes are on the crystal's structure and ground state.", "At its size, the gap in r²SCAN+rVV10 is typically 20 to 40% too narrow, by our tests, and can be under half the real one."]}, "run_times": {"this_property": ["r²SCAN single point, 2 runs (14 atoms): 18 s (24 k-points) and 41 s (100 k-points) on 4 vCPUs (AMD EPYC).", "r²SCAN single point with band energies (14 atoms, 72 k-points, bands at 82 k-points): 26 s on 16 vCPUs (AMD EPYC).", "r²SCAN single point with band energies (14 atoms, 72 k-points, bands at 4 k-points): 35 s on 4 vCPUs (AMD EPYC).", "r²SCAN+SOC single point with band energies (14 atoms, 40 k-points, with a search for the band edges over many further k-points): 2.3 min on 16 vCPUs (AMD EPYC).", "Together these used 50 vCPU-minutes."]}}